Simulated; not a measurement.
{"formula": "Li3AgS2", "space_group": "Ibam", "property": "effective masses", "method": {"name": "r²SCAN without spin–orbit coupling or phonons, as the bare bands' conductivity masses, averaged over each edge's carriers at 300 K", "program": "The DFT code and BoltzTraP2 26.3.1", "known_error": "In our tests against HSE06 with spin–orbit coupling, r²SCAN's mean masses were 8% off for the electrons of 12 semiconductors and 13% off for the holes of nine, which were mostly too light."}, "notes": ["A carrier's mass is the harmonic mean over directions.", "The distance to the next band is the least at one k-point, among the states within 0.1 eV of the edge.", "Coordinates of k are in the reciprocal axes of the conventional cell.", "The remaining notes are on the crystal's structure and ground state.", "r²SCAN puts Cu's and Ag's filled d levels too high, so such a compound's gap is typically 0.6 to 1.1 eV too narrow, and can close."], "values": {"electron_mass_mₑ": 0.45, "electron_masses_by_direction_mₑ": {"along a": 0.42, "along c": 0.44, "along b": 0.48}, "electron_density_of_states_mass_mₑ": 0.68, "effective_density_of_conduction_states_at_300_K_per_cm3": 1.4e+19, "conduction_bottom_at": "Γ", "distance_to_the_next_conduction_band_eV": 0.35, "hole_mass_mₑ": 0.63, "hole_masses_by_direction_mₑ": {"along c": 0.36, "along a": 0.94, "along b": 1.0}, "hole_density_of_states_mass_mₑ": 0.66, "effective_density_of_valence_states_at_300_K_per_cm3": 1.4e+19, "valence_top_at": "zone-boundary point k = (0, 1, 0)", "distance_to_the_next_valence_band_eV": 0.44}, "structure": {"cell": {"a": 5.875, "b": 11.633, "c": 6.054}, "sites": [["Li", "4a", 0, 0, 0.25], ["Li", "8g", 0, 0.2647, 0.25], ["Ag", "4d", 0.5, 0, 0], ["S", "8j", 0.2108, 0.1401, 0]], "relaxed_in": "r²SCAN", "starting_structure": "a calculated one, made by putting other elements into a structure from the Materials Project or the Crystallography Open Database and relaxing it with the learned potential PET-OMat"}, "ground_state": {"method": "r²SCAN", "program": "dft", "energy_above_hull_meV_per_atom": 8, "magnetic_order": "none"}, "notes_on_the_results": {"notes": ["The conduction band comes within 0.02 eV of its bottom at the zone-boundary point k = (0, 1, 0) too."]}, "run_times": {"this_property": ["r²SCAN single point with band energies (12 atoms, 48 k-points, bands at 48 k-points): 11 s on 4 vCPUs (Intel Xeon).", "r²SCAN single point with band energies, 5 runs (12 atoms, 48 k-points): from 6 s (bands at 167 k-points) to 18 s (bands at 320 k-points) on 16 vCPUs (Intel Xeon), summing to 60 s.", "BoltzTraP2, band interpolation and Boltzmann transport (12 atoms, 3 bands, 546 irreducible k-points): 22 s on 4 vCPUs (AMD EPYC).", "Together these used 18 vCPU-minutes."]}}